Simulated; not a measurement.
{"formula": "Er3Al5O12", "space_group": "Ia-3d", "property": "orbital make-up of the electronic states", "method": {"name": "r²SCAN, with Löwdin's projections of the states", "program": "our DFT code", "known_error": "In our tests on 61 crystals, our DFT code and VASP agreed within 0.05 eV on a centre and 1 point on a share nine times in ten, but another choice of orbitals often changes a share by 10 to 60% of itself, and typically moves a centre by 0.1 eV, or by 0.3 for an early metal's d and 0.7 for a metal's p."}, "notes": ["Our DFT code projects the states on free atoms' orbitals, made orthogonal by Löwdin's method, and our own script averages over energy, so counts and shares are approximate.", "A shell's centre is the mean energy of the middle 80% of its filled states, over all its element's atoms, and its marks are the means around their 10% and 90% points. Its count includes its share of the bonds, so a formally empty shell has one too.", "What a shell has below the lowest energy that is counted, as in the 2s bands of N, O and F, is left out, so its count can be short.", "Energies are from the valence-band top, and states are counted down to −12 eV. A shell may have gaps between its marks, so its centre is a mean and needn't be a level. Weight in a distant band can pull a mark far out, and the centre too.", "The shares of the highest filled and the lowest empty state are means over any states that are degenerate with them. Those within 0.3 eV can differ, since a flatter band nearby can outweigh that state.", "The rest of the states lies in shells that aren't named, such as most elements' outer s, or in no orbital, as between the atoms. Most metals' empty p shells aren't projected on, so their neighbours' counts and shares take in part of that weight.", "The d shell of Er is wide enough to take in part of the neighbours' states, so its weight in the filled states can be too high.", "The remaining notes are on the crystal's structure and ground state.", "Er is calculated as trivalent, with its 4f electrons held in the core, so their moment and levels are left out. Its PAW file is pslibrary's, regenerated with an added f projector that was set by agreement with VASP.", "The gap in r²SCAN is usually too narrow, but the 4f levels that are left out, above all Pr's and Tb's, can really lie inside a wide gap, and make the real one narrower still."], "values": {"filled_shells": {"Er 5d": {"electrons_per_atom": 1.2, "centre_eV": -2.45, "lower_mark_eV": -4.7, "upper_mark_eV": -0.7}, "Al 3p": {"electrons_per_atom": 0.7, "centre_eV": -3.16, "lower_mark_eV": -4.6, "upper_mark_eV": -1.4}, "O 2p": {"electrons_per_atom": 5.1, "centre_eV": -1.94, "lower_mark_eV": -4.3, "upper_mark_eV": -0.4}}, "shares_within_0.3_eV_of_the_valence_band_top_percent": {"O 2p": 95, "Er 5d": 2, "Al 3p": 1, "the rest": 2}, "shares_within_0.3_eV_of_the_conduction_band_bottom_percent": {"Er 5d": 82, "O 2p": 10, "Al 3p": 4, "the rest": 4}, "shares_of_the_highest_filled_state_percent": {"O 2p": 97, "Er 5d": 1, "the rest": 2}, "shares_of_the_lowest_empty_state_percent": {"Er 5d": 82, "O 2p": 9, "Al 3p": 5, "the rest": 4}}, "structure": {"cell": {"a": 11.932}, "sites": [["Er", "24c", 0.125, 0, 0.25], ["Al", "16a", 0, 0, 0], ["Al", "24d", 0.375, 0, 0.25], ["O", "96h", 0.0301, 0.0517, 0.6493]], "relaxed_in": "r²SCAN", "starting_structure": "a measured one from the Crystallography Open Database"}, "ground_state": {"method": "r²SCAN", "program": "our DFT code", "energy_above_hull_meV_per_atom": 0, "magnetic_order_without_4f_moments": "none"}, "run_times": {"this_property": ["Our DFT code, r²SCAN single point with density of states (80 atoms, 3×3×3 k-mesh, 7×7×7 k-mesh for the density of states): 2.7 min on 16 vCPUs (Intel Xeon)."]}}